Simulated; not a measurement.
{"formula": "Sr2AuGa3Ge4", "space_group": "P-4m2", "property": "relaxed structure and formation energy", "method": {"name": "r²SCAN", "program": "dft", "known_error": "On alloys and other crystals with few anions or none in our tests, it missed measured formation enthalpies by 0.05 eV per atom and volumes by 1.5% on average. Its competing phases and elements may have used any of our builds. Put on one zero, their energies agreed within 0.13 meV per atom in nine of ten, but about one magnetic run in fifty ended in another state."}, "notes": ["A learned potential took the relaxation's first steps, and DFT finished it. No distortion of lower symmetry was looked for, except any that an order of spins or orbitals brings, so the crystal may be unstable against one.", "The values with spin–orbit coupling rest on a further run, with no atom moved. All the others leave it out.", "The hull is built from a list of measured and predicted phases of these elements, in the same method. Most of those were relaxed by a learned potential and then loosely by DFT, which in a few left the potential's cell as it was.", "In our tests the cohesive energies of 22 transition metals missed by 0.4 eV per atom on average, and a compound carries its elements' errors in proportion.", "The states at the Fermi level are averaged over about 0.1 eV.", "A label such as Ga1 counts that element's sites, in the structure's order.", "The formation energy is relative to fcc Sr (ferromagnetic in r²SCAN, unlike the real metal; the moments lower that metal by about 8 meV per Sr atom), fcc Au, α-Ga and diamond Ge.", "Our list of phases has no other structure of this formula, so none was compared."], "values": {"formation_energy_eV_per_atom": -0.394, "energy_above_hull_meV_per_atom": 87, "cohesive_energy_eV_per_atom": 3.5, "band_gap_eV": 0.0, "states_at_fermi_level_per_eV_per_atom": 0.24, "unenhanced_sommerfeld_coefficient_mJ_per_K2_per_mol_of_atoms": 0.57, "density_g_per_cm3": 6.7, "volume_Å3_per_atom": 21.62, "magnetic_order": "none", "formation_energy_with_spin_orbit_eV_per_atom": -0.397, "band_gap_with_spin_orbit_eV": 0.0, "states_at_fermi_level_with_spin_orbit_per_eV_per_atom": 0.24, "dimensions_of_bonding": 3, "is_polar": false, "nearest_neighbours_Å": {"Ga–Ge": 2.51, "Au–Ge": 2.66, "Sr–Au": 3.39}, "neighbours": {"Sr": "2 Au at 3.39 Å, 6 Ga (2 at 3.39 and 4 at 3.53 Å) and 8 Ge (4 at 3.46 and 4 at 3.47 Å) [1 more Ge at 3.79 Å]", "Au": "4 Ge at 2.66 Å, 4 Ga at 3.27 Å and 4 Sr at 3.39 Å", "Ga1": "4 Ge at 2.66 Å, 4 Au at 3.27 Å and 4 Sr at 3.39 Å", "Ga2": "5 Ge (1 at 2.51 and 4 at 2.62 Å) and 4 Sr at 3.53 Å", "Ge1 and Ge2": "4 Ga at 2.62 Å, 4 Ge at 3.27 Å and 4 Sr at 3.46 Å", "Ge3": "3 Ga (1 at 2.51 and 2 at 2.66 Å), 2 Au at 2.66 Å and 4 Sr at 3.47 Å [1 more Sr at 3.79 Å]"}, "lowest_mixture_of_other_formulas": [{"formula": "SrGa2Ge3", "space_group": "Cmc2_1", "share_of_atoms": 0.36, "formation_energy_eV_per_atom": -0.362, "structure_is_by_analogy": true}, {"formula": "SrAuGa3", "space_group": "Cmcm", "share_of_atoms": 0.3, "formation_energy_eV_per_atom": -0.593, "structure_is_by_analogy": true}, {"formula": "Sr2AuGe3", "space_group": "Fmmm", "share_of_atoms": 0.24, "formation_energy_eV_per_atom": -0.722, "structure_is_from": "OQMD"}, {"formula": "Ge", "share_of_atoms": 0.1}], "energy_above_that_mixture_meV_per_atom": 87}, "structure": {"cell": {"a": 4.625, "c": 10.105}, "sites": [["Sr", "2g", 0, 0.5, 0.2454], ["Au", "1a", 0, 0, 0], ["Ga", "1b", 0.5, 0.5, 0], ["Ga", "2g", 0, 0.5, 0.6223], ["Ge", "1c", 0.5, 0.5, 0.5], ["Ge", "1d", 0, 0, 0.5], ["Ge", "2g", 0, 0.5, 0.8704]], "relaxed_in": "r²SCAN", "before_relaxation": {"source": "a calculated one from the Alexandria database", "space_group": "P-4m2", "cell": {"a": 4.662, "c": 10.283}, "sites": [["Sr", "2g", 0, 0.5, 0.2457], ["Au", "1a", 0, 0, 0], ["Ga", "1b", 0.5, 0.5, 0], ["Ga", "2g", 0, 0.5, 0.6246], ["Ge", "1c", 0.5, 0.5, 0.5], ["Ge", "1d", 0, 0, 0.5], ["Ge", "2g", 0, 0.5, 0.8706]]}}, "notes_on_the_results": {"notes": ["No moments survive from a start with parallel spins."]}, "run_times": {"relaxation_and_ground_state": ["The learned potential PET-MAD, first guess at the structure, which DFT may not use (10 atoms): 10 s on 4 vCPUs (AMD EPYC).", "r²SCAN single point, 4 runs (10 atoms): from 12 s (144 k-points, light settings) to 29 s (432 k-points) on 4 vCPUs (Intel Xeon), summing to 85 s.", "r²SCAN relaxation (10 atoms, 192 k-points, 5 steps): 7 s on 16 vCPUs (AMD EPYC).", "r²SCAN single point with band energies (10 atoms, 196 k-points, bands at 121 k-points): 19 s on 16 vCPUs (Intel Xeon).", "r²SCAN single point with density of states (10 atoms, 147 k-points, 1,176-point k-mesh for the density of states): 19 s on 16 vCPUs (Intel Xeon).", "r²SCAN+SOC single point with density of states (10 atoms, 147 k-points, 1,176-point k-mesh for the density of states): 25 s on 16 vCPUs (AMD EPYC).", "Together these used 25 vCPU-minutes."]}}